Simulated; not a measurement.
{"formula": "PrCo5P3", "space_group": "Pnma", "property": "relaxed structure and formation energy", "method": {"name": "r²SCAN", "program": "our DFT code", "known_error": "On magnetic metals in our tests, it missed measured formation enthalpies by 0.08 eV per atom and volumes by 2% on average. Its competing phases and elements may have used any of our builds. Put on one zero, their energies agreed within 0.13 meV per atom in nine of ten, but about one magnetic run in fifty ended in another state."}, "notes": ["A learned potential took the relaxation's first steps, and DFT finished it. No distortion of lower symmetry was looked for, except any that an order of spins or orbitals brings, so the crystal may be unstable against one.", "The hull is built from a list of measured and predicted phases of these elements, in the same method. Most of those were relaxed by a learned potential and then loosely by DFT, which in a few left the potential's cell as it was.", "The states at the Fermi level are averaged over about 0.1 eV.", "A label such as Co1 counts that element's sites, in the structure's order.", "The formation energy is relative to double hcp Pr, ferromagnetic fcc Co (lower in r²SCAN than its usual form) and black P (measured enthalpies usually start from red P or else from white P, which lies higher).", "A real form can lie above another if it is made at high pressure or temperature. DFT can also misrank two forms, as r²SCAN puts rutile above anatase, and hcp Co above bcc.", "Pr is calculated as trivalent, with its 4f electrons held in the core, so their moment and levels are left out. Its PAW file is pslibrary's, regenerated with an added f projector that was set by agreement with VASP.", "Holding 4f in the core leaves false steps in formation energy from one lanthanide to the next. The energy above the hull mostly cancels these steps. r²SCAN puts the magnetic metals Cr, Fe and Co too low in energy beside many of their compounds, so one that has been made can seem unstable, most of all where that element is among its competing phases. In our tests, the formation energies of CoSb, Co₂P, Zr₂Co, HfCo₂, FeGe, FeSi and Cr₃Si lay about 0.1 to 0.2 eV per atom above measured ones, but those of Pt's alloys with Cr or Fe (CrPt₃, FePt, FePt₃ and Fe₃Pt) lay about as far below. A frozen 4f shell overstates the lanthanides' contraction.", "r²SCAN can give a metal moments that are too large, or that the real one lacks, and can choose the wrong order."], "values": {"formation_energy_eV_per_atom": -0.685, "energy_above_hull_meV_per_atom": 17, "band_gap_eV": 0.0, "states_at_fermi_level_per_eV_per_atom": 0.26, "unenhanced_sommerfeld_coefficient_mJ_per_K2_per_mol_of_atoms": 0.6, "density_g_per_cm3": 7.74, "volume_Å3_per_atom": 12.59, "magnetic_order_without_4f_moments": "antiferromagnetic", "kind_of_order_is_decided_in_this_method": true, "net_moment_without_4f_moments_μB_per_formula_unit": 0.0, "dimensions_of_bonding": 3, "is_polar": false, "nearest_neighbours_Å": {"Co–P": 2.13, "Pr–P": 2.86}, "neighbours": {"Pr": "6 P (2 at 2.86, 2 at 2.90 and 2 at 2.93 Å), 12 Co at 2.92 to 3.64 Å and 2 Pr at 3.71 Å [PrP₆ trigonal prism; 1 more P at 3.61 Å]", "Co1 and Co2": "4 P at 2.19 to 2.35 Å, 5 Co at 2.52 to 2.79 Å and 3 Pr at 3.04 to 3.15 Å [CoP₄ tetrahedron, angles 105 to 114°]", "Co3": "4 P (1 at 2.13, 1 at 2.14 and 2 at 2.26 Å), 7 Co at 2.51 to 2.76 Å and 1 Pr at 2.99 Å [CoP₄ tetrahedron, angles 97 to 114°]", "Co4": "5 P (1 at 2.22, 2 at 2.51 and 2 at 2.55 Å), 8 Co at 2.57 to 2.79 Å and 1 Pr at 3.30 Å", "Co5": "4 P (2 at 2.30, 1 at 2.37 and 1 at 2.39 Å), 5 Co (1 at 2.52, 2 at 2.74 and 2 at 2.76 Å) and 3 Pr (2 at 2.92 and 1 at 3.10 Å) [CoP₄ tetrahedron, angles 108 to 114°]", "P1, P2 and P3": "7 Co at 2.13 to 2.55 Å and 2 Pr at 2.86 to 2.93 Å"}, "lowest_mixture_of_other_formulas": [{"formula": "Co2P", "space_group": "Fm-3m", "share_of_atoms": 0.667, "formation_energy_eV_per_atom": -0.455, "structure_is_by_analogy": true}, {"formula": "PrP", "space_group": "Fm-3m", "share_of_atoms": 0.222, "formation_energy_eV_per_atom": -1.764, "structure_is_from": "the Materials Project"}, {"formula": "Co", "share_of_atoms": 0.111}], "energy_above_that_mixture_meV_per_atom": 11}, "structure": {"cell": {"a": 11.783, "b": 3.711, "c": 10.368}, "sites": [["Pr", "4c", 0.2007, 0.25, 0.083], ["Co", "4c", 0.1753, 0.25, 0.7806], ["Co", "4c", 0.1959, 0.25, 0.3833], ["Co", "4c", 0.4336, 0.25, 0.9688], ["Co", "4c", 0.4897, 0.25, 0.2079], ["Co", "4c", 0.4904, 0.25, 0.5964], ["P", "4c", 0.11, 0.25, 0.5824], ["P", "4c", 0.3677, 0.25, 0.7778], ["P", "4c", 0.3949, 0.25, 0.3932]], "relaxed_in": "r²SCAN", "before_relaxation": {"source": "a calculated one from the Materials Project", "space_group": "Pnma", "cell": {"a": 11.788, "b": 3.708, "c": 10.35}, "sites": [["Pr", "4c", 0.2001, 0.25, 0.0829], ["Co", "4c", 0.1742, 0.25, 0.7793], ["Co", "4c", 0.1963, 0.25, 0.3832], ["Co", "4c", 0.4342, 0.25, 0.9686], ["Co", "4c", 0.4874, 0.25, 0.2073], ["Co", "4c", 0.4899, 0.25, 0.597], ["P", "4c", 0.1108, 0.25, 0.5811], ["P", "4c", 0.3659, 0.25, 0.7778], ["P", "4c", 0.3948, 0.25, 0.3934]]}}, "notes_on_the_results": {"notes": ["Through its 6 P, Pr shares faces with 2 Pr, edges with 12 Co, and corners with 18 Co. Through their 4 P, Co1, Co2 and Co5 each share edges with 3 Pr and 5 Co, and corners with 2 Pr and 14 Co (Co–P–Co 102 to 151°). Through its 4 P, Co3 shares edges with 1 Pr and 7 Co, and corners with 6 Pr and 10 Co (Co–P–Co 102 to 139°). Through its 5 P, Co4 shares edges with 2 Pr and 10 Co, and corners with 6 Pr and 10 Co (Co–P–Co 118 to 143°).", "The crystal lies 17 meV per atom above another structure of this formula, one built by analogy with a form of LaCo₅P₃, in space group Cmcm. That structure has a formation energy of −0.702 eV per atom and 13.0 Å³ per atom, and is listed with 18 atoms in its primitive cell. On its own mesh of k-points, that structure's gap is zero in r²SCAN (a full calculation may find another magnetic order, and a gap that differs by about 1 eV).", "The Co₂P in the mixture lies 50 meV per atom below a measured form, which is in space group Pnma (COD 9009202).", "The relaxed crystal is itself among the listed phases, one from the Materials Project, and the Materials Project or the COD lists a sample in its space group."]}, "run_times": {"relaxation_and_ground_state": ["The learned potential PET-OMat, first guess at the structure, which DFT may not use (36 atoms): 10 s on 4 vCPUs (AMD EPYC).", "Our DFT code, r²SCAN single point, 67 runs: from 18 s (36 atoms, 108 k-points, light settings) to 11 min (36 atoms, 108 k-points, spin-polarised, light settings) on 16 vCPUs (Intel Xeon), summing to 3.0 h.", "Our DFT code, r²SCAN relaxation, 5 runs (spin-polarised): from 2.0 min (36 atoms, 90 k-points, 6 steps) to 9.6 min (72 atoms, 48 k-points, 10 steps) on 16 vCPUs (Intel Xeon), summing to 21 min.", "Our DFT code, r²SCAN single point, with its SCF unconverged (36 atoms, 108 k-points, spin-polarised, light settings): 15 min on 16 vCPUs (Intel Xeon).", "Our DFT code, r²SCAN single point (36 atoms, 108 k-points, spin-polarised, light settings): 11 min on 32 vCPUs (Intel Xeon).", "Our DFT code, r²SCAN single point with band energies (72 atoms, 112 k-points, bands at 116 k-points, spin-polarised): 7.8 min on 16 vCPUs (Intel Xeon).", "Together these used 65 vCPU-hours."]}}